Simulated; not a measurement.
{"material": "amorphous Nb₀.₆Ga₀.₄O₂.₁ on 4H-SiC", "family": "amorphous insulators on GaN and silicon carbide", "design": {"channel": "4H-SiC", "host": "Nb", "guest": "Ga", "share": 0.4, "nitrogen": 0}, "what": "one periodic stack of amorphous Nb₀.₆Ga₀.₄O₂.₁ and 4H-SiC(0001), with two interfaces", "formula": "Ga13Nb19C120H24O79Si120", "method": "Quenched from the melt with the learned potential PET-MAD, and partly relaxed in r²SCAN with the channel's inner planes held. The barriers use this stack's line-up, HSE06 edges for the channel, and dielectric-dependent PBE0 edges for the vibrating glass. The channel is two mirrored halves, whose backs are capped with hydrogen and face each other across a gap.", "check_against_measurements": {"summary": "Barriers for holes were compared with 18 photoemission values from three groups, mostly of simple oxides on GaN. A change of insulator within one group's values was 0.63 eV off, against 1.03 eV for predicting no change, but among the metal oxides alone it was hardly better than predicting no change. Barriers for electrons failed the same check (1.6 eV off, no better than no change), and oxynitrides, the interface's own dipole and the other properties are unchecked.", "properties": {"barrier for holes": {"bar": "missed, with an error in a change of 0.63 eV, where 0.5 was allowed and predicting no change gives 1.03", "least_change_taken_as_resolved": "0.65 eV"}}, "failed": {"barrier for electrons": "an error in a change of 1.63 eV, against a bar of 0.50 and 1.60 for predicting no change"}}, "known_limit": "Against 12 measured cases on GaN and SiC, ten of this method's conduction edges were within about 0.8 eV, as often high as low. MgO's was about 3 eV too low, and that of an oxide of Al and Ti 1.5 eV too high. So a change in the barrier for electrons between insulators was no better than predicting none.", "caveats": ["By our own rule, a cell is partly crystallised if its cations' strongest Bragg peak is over half a perfect crystal's. Glassy ones have 0.15 to 0.4 of it, and some lie between.", "The hybrid's gaps of these glasses can miss those of real films by about 2 eV either way. Silica's is 9.9 eV against a measured 8.9 (Afanas'ev and Stesmans, 2000), and MgO's barriers on GaN are 2.3 eV for holes and 0.1 for electrons, against a measured 1.2 and 2.8 (Supardan and colleagues, 2019)."], "quench_ps": 13.8, "partly_crystallised": false, "strongest_bragg_peak_of_the_cations": 0.384, "barriers_ev": {"electrons": -0.063, "holes": 2.48}, "r2scan_gap_at_one_k_point_ev": 1.676, "largest_force_left_ev_angstrom": 0.33, "structure_from_learned_potential": {"lattice_angstrom": [[9.228, 5.328, 0.0], [-9.228, 5.328, 0.0], [0.0, 0.0, 46.63]], "sites_fractional": [["Si", 0.0012, 0.5038, 0.5872], ["Si", 0.1645, 0.8356, 0.5857], ["Si", 0.0008, 0.003, 0.5882], ["Si", 0.1644, 0.3379, 0.5913], ["Si", 0.3327, 0.6695, 0.587], ["Si", 0.3338, 0.1694, 0.589], ["Si", 0.4992, 0.5056, 0.5894], ["Si", 0.666, 0.8402, 0.5873], ["Si", 0.4961, 0.002, 0.5867], ["Si", 0.6689, 0.3403, 0.5873], ["Si", 0.8351, 0.6726, 0.5867], ["Si", 0.835, 0.1712, 0.5857], ["C", 0.1664, 0.6689, 0.5737], ["C", 0.3316, 0.0028, 0.5735], ["C", 0.1677, 0.171, 0.5756], ["C", 0.3333, 0.5033, 0.575], ["C", 0.498, 0.8365, 0.5735], ["C", 0.5004, 0.3379, 0.5754], ["C", 0.667, 0.6711, 0.5748], ["C", 0.8348, 0.0041, 0.5738], ["C", 0.665, 0.1699, 0.5745], ["C", 0.8349, 0.505, 0.5738], ["C", 0.9996, 0.8366, 0.5732], ["C", 0.9997, 0.3379, 0.5739], ["Si", 0.1666, 0.6666, 0.5334], ["Si", 0.3328, 0.0006, 0.5335], ["Si", 0.167, 0.1679, 0.5348], ["Si", 0.3331, 0.5, 0.5345], ["Si", 0.4994, 0.8335, 0.5335], ["Si", 0.4995, 0.3342, 0.5344], ["Si", 0.6663, 0.6671, 0.5341], ["Si", 0.834, 0.0007, 0.5337], ["Si", 0.6661, 0.1673, 0.5337], ["Si", 0.8337, 0.5007, 0.5335], ["Si", 0.9999, 0.8341, 0.5333], ["Si", 0.0007, 0.3343, 0.5338], ["C", 0.1667, 0.5, 0.5203], ["C", 0.3333, 0.8333, 0.5203], ["C", 0.1667, 1.0, 0.5203], ["C", 0.3333, 0.3333, 0.5203], ["C", 0.5, 0.6667, 0.5203], ["C", 0.5, 0.1667, 0.5203], ["C", 0.6667, 0.5, 0.5203], ["C", 0.8333, 0.8333, 0.5203], ["C", 0.6667, 1.0, 0.5203], ["C", 0.8333, 0.3333, 0.5203], ["C", 0.0, 0.6667, 0.5203], ["C", 0.0, 0.1667, 0.5203], ["Si", 0.1667, 0.5, 0.4797], ["Si", 0.3333, 0.8333, 0.4797], ["Si", 0.1667, 1.0, 0.4797], ["Si", 0.3333, 0.3333, 0.4797], ["Si", 0.5, 0.6667, 0.4797], ["Si", 0.5, 0.1667, 0.4797], ["Si", 0.6667, 0.5, 0.4797], ["Si", 0.8333, 0.8333, 0.4797], ["Si", 0.6667, 1.0, 0.4797], ["Si", 0.8333, 0.3333, 0.4797], ["Si", 0.0, 0.6667, 0.4797], ["Si", 0.0, 0.1667, 0.4797], ["C", 0.1667, 0.6667, 0.4662], ["C", 0.3333, 0.0, 0.4662], ["C", 0.1667, 0.1667, 0.4662], ["C", 0.3333, 0.5, 0.4662], ["C", 0.5, 0.8333, 0.4662], ["C", 0.5, 0.3333, 0.4662], ["C", 0.6667, 0.6667, 0.4662], ["C", 0.8333, 0.0, 0.4662], ["C", 0.6667, 0.1667, 0.4662], ["C", 0.8333, 0.5, 0.4662], ["C", 0.0, 0.8333, 0.4662], ["C", 0.0, 0.3333, 0.4662], ["Si", 0.1667, 0.6667, 0.4257], ["Si", 0.3333, 0.0, 0.4257], ["Si", 0.1667, 0.1667, 0.4257], ["Si", 0.3333, 0.5, 0.4257], ["Si", 0.5, 0.8333, 0.4257], ["Si", 0.5, 0.3333, 0.4257], ["Si", 0.6667, 0.6667, 0.4257], ["Si", 0.8333, 0.0, 0.4257], ["Si", 0.6667, 0.1667, 0.4257], ["Si", 0.8333, 0.5, 0.4257], ["Si", 0.0, 0.8333, 0.4257], ["Si", 0.0, 0.3333, 0.4257], ["C", 1.0, 0.5, 0.4123], ["C", 0.1667, 0.8333, 0.4123], ["C", 0.0, 0.0, 0.4123], ["C", 0.1667, 0.3333, 0.4123], ["C", 0.3333, 0.6667, 0.4123], ["C", 0.3333, 0.1667, 0.4123], ["C", 0.5, 0.5, 0.4123], ["C", 0.6667, 0.8333, 0.4123], ["C", 0.5, 1.0, 0.4123], ["C", 0.6667, 0.3333, 0.4123], ["C", 0.8333, 0.6667, 0.4123], ["C", 0.8333, 0.1667, 0.4123], ["Si", 1.0, 0.5, 0.3717], ["Si", 0.1667, 0.8333, 0.3717], ["Si", 0.0, 0.0, 0.3717], ["Si", 0.1667, 0.3333, 0.3717], ["Si", 0.3333, 0.6667, 0.3717], ["Si", 0.3333, 0.1667, 0.3717], ["Si", 0.5, 0.5, 0.3717], ["Si", 0.6667, 0.8333, 0.3717], ["Si", 0.5, 1.0, 0.3717], ["Si", 0.6667, 0.3333, 0.3717], ["Si", 0.8333, 0.6667, 0.3717], ["Si", 0.8333, 0.1667, 0.3717], ["C", 0.1667, 0.6667, 0.3582], ["C", 0.3333, 0.0, 0.3582], ["C", 0.1667, 0.1667, 0.3582], ["C", 0.3333, 0.5, 0.3582], ["C", 0.5, 0.8333, 0.3582], ["C", 0.5, 0.3333, 0.3582], ["C", 0.6667, 0.6667, 0.3582], ["C", 0.8333, 0.0, 0.3582], ["C", 0.6667, 0.1667, 0.3582], ["C", 0.8333, 0.5, 0.3582], ["C", 0.0, 0.8333, 0.3582], ["C", 0.0, 0.3333, 0.3582], ["H", 0.1667, 0.6667, 0.3352], ["H", 0.3333, 0.0, 0.3352], ["H", 0.1667, 0.1667, 0.3352], ["H", 0.3333, 0.5, 0.3352], ["H", 0.5, 0.8333, 0.3352], ["H", 0.5, 0.3333, 0.3352], ["H", 0.6667, 0.6667, 0.3352], ["H", 0.8333, 0.0, 0.3352], ["H", 0.6667, 0.1667, 0.3352], ["H", 0.8333, 0.5, 0.3352], ["H", 0.0, 0.8333, 0.3352], ["H", 0.0, 0.3333, 0.3352], ["Si", 0.9975, 0.5012, 0.999], ["Si", 0.1637, 0.8332, 0.001], ["Si", 0.9993, 0.0022, 0.9997], ["Si", 0.1696, 0.3353, 0.9987], ["Si", 0.3332, 0.6671, 0.0], ["Si", 0.3353, 0.1675, 0.9997], ["Si", 0.4991, 0.4997, 0.0001], ["Si", 0.6654, 0.8348, 0.999], ["Si", 0.497, 0.0004, 0.9989], ["Si", 0.6677, 0.3401, 0.0007], ["Si", 0.8342, 0.6703, 0.0014], ["Si", 0.8329, 0.1705, 0.9993], ["C", 0.1653, 0.6661, 0.013], ["C", 0.3315, 0.0002, 0.0132], ["C", 0.1687, 0.1687, 0.0129], ["C", 0.3341, 0.5016, 0.0133], ["C", 0.4987, 0.835, 0.0129], ["C", 0.4994, 0.3341, 0.0139], ["C", 0.6656, 0.6675, 0.0133], ["C", 0.832, 0.0031, 0.0127], ["C", 0.6653, 0.1692, 0.0127], ["C", 0.8348, 0.5033, 0.0143], ["C", 0.9993, 0.8357, 0.0142], ["C", 0.0017, 0.3359, 0.0122], ["Si", 0.1662, 0.6661, 0.0538], ["Si", 0.333, 0.0002, 0.0539], ["Si", 0.1672, 0.1672, 0.0536], ["Si", 0.3335, 0.5002, 0.0538], ["Si", 0.4998, 0.8337, 0.0536], ["Si", 0.4998, 0.3333, 0.0541], ["Si", 0.6663, 0.6668, 0.0539], ["Si", 0.833, 0.0007, 0.0535], ["Si", 0.6663, 0.1669, 0.0536], ["Si", 0.8338, 0.5005, 0.0543], ["Si", 0.9999, 0.8339, 0.0543], ["Si", 0.0004, 0.3338, 0.0534], ["C", 0.1667, 0.5, 0.0674], ["C", 0.3333, 0.8333, 0.0674], ["C", 0.1667, 1.0, 0.0674], ["C", 0.3333, 0.3333, 0.0674], ["C", 0.5, 0.6667, 0.0674], ["C", 0.5, 0.1667, 0.0674], ["C", 0.6667, 0.5, 0.0674], ["C", 0.8333, 0.8333, 0.0674], ["C", 0.6667, 1.0, 0.0674], ["C", 0.8333, 0.3333, 0.0674], ["C", 0.0, 0.6667, 0.0674], ["C", 0.0, 0.1667, 0.0674], ["Si", 0.1667, 0.5, 0.108], ["Si", 0.3333, 0.8333, 0.108], ["Si", 0.1667, 1.0, 0.108], ["Si", 0.3333, 0.3333, 0.108], ["Si", 0.5, 0.6667, 0.108], ["Si", 0.5, 0.1667, 0.108], ["Si", 0.6667, 0.5, 0.108], ["Si", 0.8333, 0.8333, 0.108], ["Si", 0.6667, 1.0, 0.108], ["Si", 0.8333, 0.3333, 0.108], ["Si", 0.0, 0.6667, 0.108], ["Si", 0.0, 0.1667, 0.108], ["C", 0.1667, 0.6667, 0.1215], ["C", 0.3333, 0.0, 0.1215], ["C", 0.1667, 0.1667, 0.1215], ["C", 0.3333, 0.5, 0.1215], ["C", 0.5, 0.8333, 0.1215], ["C", 0.5, 0.3333, 0.1215], ["C", 0.6667, 0.6667, 0.1215], ["C", 0.8333, 0.0, 0.1215], ["C", 0.6667, 0.1667, 0.1215], ["C", 0.8333, 0.5, 0.1215], ["C", 0.0, 0.8333, 0.1215], ["C", 0.0, 0.3333, 0.1215], ["Si", 0.1667, 0.6667, 0.162], ["Si", 0.3333, 0.0, 0.162], ["Si", 0.1667, 0.1667, 0.162], ["Si", 0.3333, 0.5, 0.162], ["Si", 0.5, 0.8333, 0.162], ["Si", 0.5, 0.3333, 0.162], ["Si", 0.6667, 0.6667, 0.162], ["Si", 0.8333, 0.0, 0.162], ["Si", 0.6667, 0.1667, 0.162], ["Si", 0.8333, 0.5, 0.162], ["Si", 0.0, 0.8333, 0.162], ["Si", 0.0, 0.3333, 0.162], ["C", 1.0, 0.5, 0.1754], ["C", 0.1667, 0.8333, 0.1754], ["C", 0.0, 0.0, 0.1754], ["C", 0.1667, 0.3333, 0.1754], ["C", 0.3333, 0.6667, 0.1754], ["C", 0.3333, 0.1667, 0.1754], ["C", 0.5, 0.5, 0.1754], ["C", 0.6667, 0.8333, 0.1754], ["C", 0.5, 1.0, 0.1754], ["C", 0.6667, 0.3333, 0.1754], ["C", 0.8333, 0.6667, 0.1754], ["C", 0.8333, 0.1667, 0.1754], ["Si", 1.0, 0.5, 0.216], ["Si", 0.1667, 0.8333, 0.216], ["Si", 0.0, 0.0, 0.216], ["Si", 0.1667, 0.3333, 0.216], ["Si", 0.3333, 0.6667, 0.216], ["Si", 0.3333, 0.1667, 0.216], ["Si", 0.5, 0.5, 0.216], ["Si", 0.6667, 0.8333, 0.216], ["Si", 0.5, 1.0, 0.216], ["Si", 0.6667, 0.3333, 0.216], ["Si", 0.8333, 0.6667, 0.216], ["Si", 0.8333, 0.1667, 0.216], ["C", 0.1667, 0.6667, 0.2295], ["C", 0.3333, 0.0, 0.2295], ["C", 0.1667, 0.1667, 0.2295], ["C", 0.3333, 0.5, 0.2295], ["C", 0.5, 0.8333, 0.2295], ["C", 0.5, 0.3333, 0.2295], ["C", 0.6667, 0.6667, 0.2295], ["C", 0.8333, 0.0, 0.2295], ["C", 0.6667, 0.1667, 0.2295], ["C", 0.8333, 0.5, 0.2295], ["C", 0.0, 0.8333, 0.2295], ["C", 0.0, 0.3333, 0.2295], ["H", 0.1667, 0.6667, 0.2525], ["H", 0.3333, 0.0, 0.2525], ["H", 0.1667, 0.1667, 0.2525], ["H", 0.3333, 0.5, 0.2525], ["H", 0.5, 0.8333, 0.2525], ["H", 0.5, 0.3333, 0.2525], ["H", 0.6667, 0.6667, 0.2525], ["H", 0.8333, 0.0, 0.2525], ["H", 0.6667, 0.1667, 0.2525], ["H", 0.8333, 0.5, 0.2525], ["H", 0.0, 0.8333, 0.2525], ["H", 0.0, 0.3333, 0.2525], ["Nb", 0.1763, 0.9388, 0.8219], ["Nb", 0.8309, 0.4551, 0.8774], ["O", 0.6954, 0.3663, 0.6224], ["O", 0.5358, 0.5666, 0.7669], ["O", 0.6591, 0.8272, 0.965], ["O", 0.8838, 0.8893, 0.6778], ["O", 0.724, 0.5918, 0.8174], ["O", 0.3291, 0.6863, 0.6228], ["O", 0.9997, 0.9985, 0.9658], ["O", 0.8641, 0.7964, 0.7645], ["O", 0.1393, 0.9874, 0.8583], ["Ga", 0.3011, 0.3002, 0.9423], ["O", 0.1994, 0.2635, 0.8665], ["Nb", 0.2804, 0.4775, 0.7067], ["O", 0.1459, 0.6779, 0.9142], ["O", 0.6546, 0.0209, 0.6689], ["Nb", 0.5802, 0.3959, 0.8394], ["O", 0.3347, 0.0445, 0.907], ["O", 0.9923, 0.8356, 0.9169], ["O", 0.2012, 0.2788, 0.6911], ["O", 0.4974, 0.4855, 0.9648], ["O", 0.973, 0.4544, 0.8012], ["Nb", 0.7286, 0.6207, 0.7791], ["O", 0.8213, 0.5215, 0.9213], ["O", 0.0045, 0.6771, 0.6648], ["O", 0.7102, 0.9603, 0.7853], ["O", 0.377, 0.2181, 0.7531], ["Ga", 0.5111, 0.8578, 0.6433], ["O", 0.1764, 0.5296, 0.677], ["O", 0.3254, 0.6594, 0.9647], ["Ga", 0.3085, 0.9937, 0.6425], ["O", 0.485, 0.9979, 0.9643], ["O", 0.4943, 0.0109, 0.7512], ["O", 0.258, 0.8188, 0.8398], ["O", 0.634, 0.6513, 0.9173], ["O", 0.9924, 0.9848, 0.6225], ["O", 0.4513, 0.5067, 0.6947], ["O", 0.3755, 0.0323, 0.8051], ["O", 0.9793, 0.5003, 0.9635], ["Nb", 0.8242, 0.1918, 0.66], ["Ga", 0.2748, 0.4123, 0.8428], ["O", 0.8469, 0.6757, 0.6225], ["O", 0.7229, 0.3359, 0.8461], ["O", 0.8289, 0.3613, 0.6728], ["O", 0.159, 0.8331, 0.6214], ["Ga", 0.0558, 0.9294, 0.7597], ["O", 0.8805, 0.2337, 0.7493], ["O", 0.6547, 0.8515, 0.6214], ["O", 0.5134, 0.3385, 0.7985], ["O", 0.1559, 0.153, 0.9176], ["Ga", 0.5457, 0.5784, 0.6596], ["Nb", 0.3719, 0.3786, 0.7725], ["O", 0.4712, 0.5033, 0.8525], ["Nb", 0.1705, 0.6569, 0.6514], ["Nb", 0.1335, 0.6382, 0.8265], ["O", 0.9848, 0.5904, 0.8577], ["Ga", 0.4968, 0.5162, 0.8927], ["O", 0.4881, 0.8281, 0.9143], ["O", 0.5503, 0.7471, 0.6705], ["O", 0.0416, 0.7582, 0.8084], ["O", 0.323, 0.6669, 0.7242], ["Nb", 0.6988, 0.0463, 0.7554], ["O", 0.1832, 0.3399, 0.9639], ["O", 0.0062, 0.5242, 0.6229], ["Ga", 0.6695, 0.5385, 0.9443], ["O", 0.0655, 0.0389, 0.7283], ["O", 0.2068, 0.5349, 0.8432], ["O", 0.9379, 0.1527, 0.6824], ["O", 0.8334, 0.1777, 0.6211], ["O", 0.1681, 0.8519, 0.7466], ["O", 0.6344, 0.2098, 0.9216], ["O", 0.3503, 0.1745, 0.9638], ["O", 0.7722, 0.4931, 0.7602], ["O", 0.6965, 0.5477, 0.6701], ["Ga", 0.4501, 0.1029, 0.9381], ["O", 0.3301, 0.5314, 0.9057], ["O", 0.501, 0.5099, 0.6241], ["O", 0.1459, 0.8186, 0.9658], ["O", 0.3466, 0.1581, 0.6236], ["O", 0.2531, 0.3986, 0.7443], ["Nb", 0.0113, 0.7044, 0.937], ["O", 0.677, 0.3639, 0.9654], ["Nb", 0.2094, 0.7034, 0.7504], ["Nb", 0.8116, 0.3216, 0.9382], ["O", 0.9039, 0.3564, 0.9017], ["O", 0.0339, 0.5362, 0.7427], ["O", 0.4813, 0.9949, 0.6223], ["O", 0.8314, 0.1937, 0.9639], ["O", 0.7085, 0.9379, 0.7245], ["Nb", 0.2636, 0.1441, 0.8839], ["O", 0.2704, 0.3665, 0.8042], ["O", 0.1516, 0.3488, 0.6245], ["O", 0.6829, 0.2261, 0.7796], ["O", 0.837, 0.6704, 0.9657], ["O", 0.3219, 0.8421, 0.664], ["Nb", 0.0764, 0.0812, 0.6909], ["O", 0.4288, 0.2311, 0.8554], ["O", 0.6798, 0.5046, 0.8753], ["O", 0.2425, 0.6795, 0.7878], ["O", 0.1618, 0.9905, 0.6687], ["Ga", 0.6617, 0.8387, 0.9264], ["Nb", 0.8807, 0.3932, 0.7678], ["Nb", 0.317, 0.6728, 0.9247], ["O", 0.4265, 0.3393, 0.9114], ["Ga", 0.7155, 0.8887, 0.6883], ["O", 0.8197, 0.9854, 0.9115], ["Nb", 0.478, 0.1463, 0.7754], ["Ga", 0.9793, 0.844, 0.647], ["O", 0.1323, 0.0336, 0.7924], ["Nb", 0.8161, 0.507, 0.6502], ["Ga", 0.9777, 0.004, 0.9277]]}, "structure_after_r2scan": {"lattice_angstrom": [[9.228, 5.328, 0.0], [-9.228, 5.328, 0.0], [0.0, 0.0, 46.63]], "sites_fractional": [["Si", 0.0016, 0.5036, 0.5867], ["Si", 0.1658, 0.8332, 0.5858], ["Si", 0.9988, 0.9973, 0.5886], ["Si", 0.1534, 0.3264, 0.5908], ["Si", 0.3305, 0.6657, 0.587], ["Si", 0.3362, 0.1664, 0.5894], ["Si", 0.4997, 0.5023, 0.5903], ["Si", 0.6664, 0.8338, 0.5864], ["Si", 0.4985, 0.9987, 0.5868], ["Si", 0.6697, 0.3379, 0.5872], ["Si", 0.8356, 0.6686, 0.587], ["Si", 0.8288, 0.165, 0.5848], ["C", 0.1667, 0.6676, 0.5732], ["C", 0.333, 0.0, 0.5739], ["C", 0.1668, 0.1672, 0.5765], ["C", 0.3279, 0.4953, 0.5767], ["C", 0.4981, 0.8324, 0.5737], ["C", 0.5004, 0.3358, 0.5757], ["C", 0.6665, 0.6658, 0.5747], ["C", 0.8345, 0.0003, 0.5736], ["C", 0.6626, 0.1672, 0.5737], ["C", 0.835, 0.5024, 0.5736], ["C", 1.0, 0.8336, 0.5736], ["C", 0.9971, 0.3342, 0.574], ["Si", 0.1666, 0.6668, 0.5332], ["Si", 0.3334, 0.0002, 0.5336], ["Si", 0.1669, 0.1673, 0.5348], ["Si", 0.332, 0.4981, 0.5348], ["Si", 0.4992, 0.833, 0.5334], ["Si", 0.4999, 0.334, 0.5345], ["Si", 0.6665, 0.6659, 0.534], ["Si", 0.8341, 0.9998, 0.5335], ["Si", 0.6653, 0.1667, 0.5333], ["Si", 0.8336, 0.5005, 0.5334], ["Si", 0.9998, 0.8335, 0.5334], ["Si", 0.0002, 0.3337, 0.5336], ["C", 0.1667, 0.5, 0.5203], ["C", 0.3333, 0.8333, 0.5203], ["C", 0.1667, 1.0, 0.5203], ["C", 0.3333, 0.3333, 0.5203], ["C", 0.5, 0.6667, 0.5203], ["C", 0.5, 0.1667, 0.5203], ["C", 0.6667, 0.5, 0.5203], ["C", 0.8333, 0.8333, 0.5203], ["C", 0.6667, 1.0, 0.5203], ["C", 0.8333, 0.3333, 0.5203], ["C", 0.0, 0.6667, 0.5203], ["C", 0.0, 0.1667, 0.5203], ["Si", 0.1667, 0.5, 0.4797], ["Si", 0.3333, 0.8333, 0.4797], ["Si", 0.1667, 1.0, 0.4797], ["Si", 0.3333, 0.3333, 0.4797], ["Si", 0.5, 0.6667, 0.4797], ["Si", 0.5, 0.1667, 0.4797], ["Si", 0.6667, 0.5, 0.4797], ["Si", 0.8333, 0.8333, 0.4797], ["Si", 0.6667, 1.0, 0.4797], ["Si", 0.8333, 0.3333, 0.4797], ["Si", 0.0, 0.6667, 0.4797], ["Si", 0.0, 0.1667, 0.4797], ["C", 0.1667, 0.6667, 0.4662], ["C", 0.3333, 0.0, 0.4662], ["C", 0.1667, 0.1667, 0.4662], ["C", 0.3333, 0.5, 0.4662], ["C", 0.5, 0.8333, 0.4662], ["C", 0.5, 0.3333, 0.4662], ["C", 0.6667, 0.6667, 0.4662], ["C", 0.8333, 0.0, 0.4662], ["C", 0.6667, 0.1667, 0.4662], ["C", 0.8333, 0.5, 0.4662], ["C", 0.0, 0.8333, 0.4662], ["C", 0.0, 0.3333, 0.4662], ["Si", 0.1667, 0.6667, 0.4257], ["Si", 0.3333, 0.0, 0.4257], ["Si", 0.1667, 0.1667, 0.4257], ["Si", 0.3333, 0.5, 0.4257], ["Si", 0.5, 0.8333, 0.4257], ["Si", 0.5, 0.3333, 0.4257], ["Si", 0.6667, 0.6667, 0.4257], ["Si", 0.8333, 0.0, 0.4257], ["Si", 0.6667, 0.1667, 0.4257], ["Si", 0.8333, 0.5, 0.4257], ["Si", 0.0, 0.8333, 0.4257], ["Si", 0.0, 0.3333, 0.4257], ["C", 1.0, 0.5, 0.4123], ["C", 0.1667, 0.8333, 0.4123], ["C", 0.0, 0.0, 0.4123], ["C", 0.1667, 0.3333, 0.4123], ["C", 0.3333, 0.6667, 0.4123], ["C", 0.3333, 0.1667, 0.4123], ["C", 0.5, 0.5, 0.4123], ["C", 0.6667, 0.8333, 0.4123], ["C", 0.5, 1.0, 0.4123], ["C", 0.6667, 0.3333, 0.4123], ["C", 0.8333, 0.6667, 0.4123], ["C", 0.8333, 0.1667, 0.4123], ["Si", 1.0, 0.5, 0.3717], ["Si", 0.1667, 0.8333, 0.3717], ["Si", 0.0, 0.0, 0.3717], ["Si", 0.1667, 0.3333, 0.3717], ["Si", 0.3333, 0.6667, 0.3717], ["Si", 0.3333, 0.1667, 0.3717], ["Si", 0.5, 0.5, 0.3717], ["Si", 0.6667, 0.8333, 0.3717], ["Si", 0.5, 1.0, 0.3717], ["Si", 0.6667, 0.3333, 0.3717], ["Si", 0.8333, 0.6667, 0.3717], ["Si", 0.8333, 0.1667, 0.3717], ["C", 0.1667, 0.6667, 0.3582], ["C", 0.3333, 0.0, 0.3582], ["C", 0.1667, 0.1667, 0.3582], ["C", 0.3333, 0.5, 0.3582], ["C", 0.5, 0.8333, 0.3582], ["C", 0.5, 0.3333, 0.3582], ["C", 0.6667, 0.6667, 0.3582], ["C", 0.8333, 0.0, 0.3582], ["C", 0.6667, 0.1667, 0.3582], ["C", 0.8333, 0.5, 0.3582], ["C", 0.0, 0.8333, 0.3582], ["C", 0.0, 0.3333, 0.3582], ["H", 0.1667, 0.6667, 0.3352], ["H", 0.3333, 0.0, 0.3352], ["H", 0.1667, 0.1667, 0.3352], ["H", 0.3333, 0.5, 0.3352], ["H", 0.5, 0.8333, 0.3352], ["H", 0.5, 0.3333, 0.3352], ["H", 0.6667, 0.6667, 0.3352], ["H", 0.8333, 0.0, 0.3352], ["H", 0.6667, 0.1667, 0.3352], ["H", 0.8333, 0.5, 0.3352], ["H", 0.0, 0.8333, 0.3352], ["H", 0.0, 0.3333, 0.3352], ["Si", 0.9979, 0.4974, 0.9998], ["Si", 0.164, 0.8301, 0.0013], ["Si", 0.9998, 0.9993, 0.9999], ["Si", 0.1702, 0.3319, 0.9987], ["Si", 0.3336, 0.6643, 0.0003], ["Si", 0.3352, 0.1643, 0.0], ["Si", 0.4996, 0.4967, 0.0001], ["Si", 0.6657, 0.831, 0.9989], ["Si", 0.4977, 0.9975, 0.9993], ["Si", 0.6678, 0.3365, 0.0013], ["Si", 0.8349, 0.6671, 0.0014], ["Si", 0.8331, 0.1663, 0.0003], ["C", 0.166, 0.6636, 0.0132], ["C", 0.3317, 0.9973, 0.0133], ["C", 0.1686, 0.1658, 0.013], ["C", 0.3344, 0.4989, 0.0132], ["C", 0.4997, 0.8323, 0.0129], ["C", 0.4995, 0.3313, 0.014], ["C", 0.6664, 0.6648, 0.0132], ["C", 0.8321, 0.9993, 0.0129], ["C", 0.6656, 0.1665, 0.013], ["C", 0.8349, 0.5006, 0.0145], ["C", 0.9997, 0.8331, 0.0141], ["C", 0.0024, 0.3326, 0.0126], ["Si", 0.1663, 0.6657, 0.0539], ["Si", 0.3328, 0.9996, 0.0539], ["Si", 0.1672, 0.1666, 0.0536], ["Si", 0.3336, 0.4997, 0.0538], ["Si", 0.5, 0.8332, 0.0536], ["Si", 0.4997, 0.3329, 0.0542], ["Si", 0.6663, 0.6662, 0.0538], ["Si", 0.8328, 0.9998, 0.0536], ["Si", 0.6662, 0.1664, 0.0538], ["Si", 0.8337, 0.5001, 0.0544], ["Si", 0.9998, 0.8333, 0.0543], ["Si", 0.0008, 0.3333, 0.0535], ["C", 0.1667, 0.5, 0.0674], ["C", 0.3333, 0.8333, 0.0674], ["C", 0.1667, 1.0, 0.0674], ["C", 0.3333, 0.3333, 0.0674], ["C", 0.5, 0.6667, 0.0674], ["C", 0.5, 0.1667, 0.0674], ["C", 0.6667, 0.5, 0.0674], ["C", 0.8333, 0.8333, 0.0674], ["C", 0.6667, 1.0, 0.0674], ["C", 0.8333, 0.3333, 0.0674], ["C", 0.0, 0.6667, 0.0674], ["C", 0.0, 0.1667, 0.0674], ["Si", 0.1667, 0.5, 0.108], ["Si", 0.3333, 0.8333, 0.108], ["Si", 0.1667, 1.0, 0.108], ["Si", 0.3333, 0.3333, 0.108], ["Si", 0.5, 0.6667, 0.108], ["Si", 0.5, 0.1667, 0.108], ["Si", 0.6667, 0.5, 0.108], ["Si", 0.8333, 0.8333, 0.108], ["Si", 0.6667, 1.0, 0.108], ["Si", 0.8333, 0.3333, 0.108], ["Si", 0.0, 0.6667, 0.108], ["Si", 0.0, 0.1667, 0.108], ["C", 0.1667, 0.6667, 0.1215], ["C", 0.3333, 0.0, 0.1215], ["C", 0.1667, 0.1667, 0.1215], ["C", 0.3333, 0.5, 0.1215], ["C", 0.5, 0.8333, 0.1215], ["C", 0.5, 0.3333, 0.1215], ["C", 0.6667, 0.6667, 0.1215], ["C", 0.8333, 0.0, 0.1215], ["C", 0.6667, 0.1667, 0.1215], ["C", 0.8333, 0.5, 0.1215], ["C", 0.0, 0.8333, 0.1215], ["C", 0.0, 0.3333, 0.1215], ["Si", 0.1667, 0.6667, 0.162], ["Si", 0.3333, 0.0, 0.162], ["Si", 0.1667, 0.1667, 0.162], ["Si", 0.3333, 0.5, 0.162], ["Si", 0.5, 0.8333, 0.162], ["Si", 0.5, 0.3333, 0.162], ["Si", 0.6667, 0.6667, 0.162], ["Si", 0.8333, 0.0, 0.162], ["Si", 0.6667, 0.1667, 0.162], ["Si", 0.8333, 0.5, 0.162], ["Si", 0.0, 0.8333, 0.162], ["Si", 0.0, 0.3333, 0.162], ["C", 1.0, 0.5, 0.1754], ["C", 0.1667, 0.8333, 0.1754], ["C", 0.0, 0.0, 0.1754], ["C", 0.1667, 0.3333, 0.1754], ["C", 0.3333, 0.6667, 0.1754], ["C", 0.3333, 0.1667, 0.1754], ["C", 0.5, 0.5, 0.1754], ["C", 0.6667, 0.8333, 0.1754], ["C", 0.5, 1.0, 0.1754], ["C", 0.6667, 0.3333, 0.1754], ["C", 0.8333, 0.6667, 0.1754], ["C", 0.8333, 0.1667, 0.1754], ["Si", 1.0, 0.5, 0.216], ["Si", 0.1667, 0.8333, 0.216], ["Si", 0.0, 0.0, 0.216], ["Si", 0.1667, 0.3333, 0.216], ["Si", 0.3333, 0.6667, 0.216], ["Si", 0.3333, 0.1667, 0.216], ["Si", 0.5, 0.5, 0.216], ["Si", 0.6667, 0.8333, 0.216], ["Si", 0.5, 1.0, 0.216], ["Si", 0.6667, 0.3333, 0.216], ["Si", 0.8333, 0.6667, 0.216], ["Si", 0.8333, 0.1667, 0.216], ["C", 0.1667, 0.6667, 0.2295], ["C", 0.3333, 0.0, 0.2295], ["C", 0.1667, 0.1667, 0.2295], ["C", 0.3333, 0.5, 0.2295], ["C", 0.5, 0.8333, 0.2295], ["C", 0.5, 0.3333, 0.2295], ["C", 0.6667, 0.6667, 0.2295], ["C", 0.8333, 0.0, 0.2295], ["C", 0.6667, 0.1667, 0.2295], ["C", 0.8333, 0.5, 0.2295], ["C", 0.0, 0.8333, 0.2295], ["C", 0.0, 0.3333, 0.2295], ["H", 0.1667, 0.6667, 0.2525], ["H", 0.3333, 0.0, 0.2525], ["H", 0.1667, 0.1667, 0.2525], ["H", 0.3333, 0.5, 0.2525], ["H", 0.5, 0.8333, 0.2525], ["H", 0.5, 0.3333, 0.2525], ["H", 0.6667, 0.6667, 0.2525], ["H", 0.8333, 0.0, 0.2525], ["H", 0.6667, 0.1667, 0.2525], ["H", 0.8333, 0.5, 0.2525], ["H", 0.0, 0.8333, 0.2525], ["H", 0.0, 0.3333, 0.2525], ["Nb", 0.186, 0.9112, 0.8236], ["Nb", 0.8362, 0.4318, 0.8787], ["O", 0.7001, 0.3641, 0.6222], ["O", 0.5579, 0.5313, 0.7667], ["O", 0.66, 0.82, 0.9648], ["O", 0.9131, 0.8856, 0.679], ["O", 0.7346, 0.5613, 0.8186], ["O", 0.3157, 0.6665, 0.6222], ["O", 0.001, 0.9955, 0.966], ["O", 0.8822, 0.7653, 0.7657], ["O", 0.1418, 0.9593, 0.8593], ["Ga", 0.3008, 0.2941, 0.942], ["O", 0.202, 0.2369, 0.8654], ["Nb", 0.3044, 0.4676, 0.7055], ["O", 0.1485, 0.6609, 0.9153], ["O", 0.7325, 0.046, 0.6666], ["Nb", 0.5835, 0.3634, 0.8405], ["O", 0.3361, 0.0272, 0.9086], ["O", 0.9973, 0.8257, 0.9173], ["O", 0.2431, 0.2693, 0.6925], ["O", 0.4991, 0.4806, 0.9647], ["O", 0.9894, 0.422, 0.8056], ["Nb", 0.7491, 0.5886, 0.7803], ["O", 0.8281, 0.5095, 0.9217], ["O", 0.0176, 0.6724, 0.6646], ["O", 0.7159, 0.9089, 0.787], ["O", 0.3943, 0.1844, 0.7541], ["Ga", 0.5777, 0.9036, 0.6456], ["O", 0.1985, 0.523, 0.6765], ["O", 0.3258, 0.654, 0.9649], ["Ga", 0.325, 0.9918, 0.6422], ["O", 0.4878, 0.9948, 0.9648], ["O", 0.502, 0.9659, 0.7555], ["O", 0.2665, 0.7937, 0.8432], ["O", 0.6397, 0.6352, 0.9169], ["O", 0.9942, 0.982, 0.6233], ["O", 0.478, 0.5174, 0.6929], ["O", 0.3871, 0.0027, 0.8078], ["O", 0.9796, 0.4925, 0.9643], ["Nb", 0.9284, 0.2271, 0.652], ["Ga", 0.2845, 0.3839, 0.8414], ["O", 0.8548, 0.6714, 0.6227], ["O", 0.7272, 0.3063, 0.8482], ["O", 0.8785, 0.3603, 0.6675], ["O", 0.1666, 0.8333, 0.6218], ["Ga", 0.0712, 0.903, 0.7603], ["O", 0.9053, 0.1955, 0.757], ["O", 0.6589, 0.8323, 0.6207], ["O", 0.5256, 0.3041, 0.8001], ["O", 0.1577, 0.1413, 0.9175], ["Ga", 0.5799, 0.6007, 0.6581], ["Nb", 0.3884, 0.3486, 0.7715], ["O", 0.4785, 0.4745, 0.8528], ["Nb", 0.1908, 0.6607, 0.6524], ["Nb", 0.1478, 0.6135, 0.8291], ["O", 0.9929, 0.5631, 0.859], ["Ga", 0.5018, 0.4951, 0.893], ["O", 0.4888, 0.8067, 0.9139], ["O", 0.5841, 0.7665, 0.6716], ["O", 0.0549, 0.7296, 0.8099], ["O", 0.3417, 0.6463, 0.7263], ["Nb", 0.7123, 0.0112, 0.7592], ["O", 0.1838, 0.3342, 0.9639], ["O", 0.013, 0.5219, 0.6222], ["Ga", 0.6716, 0.5253, 0.945], ["O", 0.0889, 0.0229, 0.7304], ["O", 0.2273, 0.5146, 0.8452], ["O", 0.9841, 0.157, 0.6833], ["O", 0.8103, 0.1581, 0.6194], ["O", 0.1804, 0.821, 0.7482], ["O", 0.6386, 0.2039, 0.9219], ["O", 0.3499, 0.1694, 0.9641], ["O", 0.7941, 0.4579, 0.7633], ["O", 0.7135, 0.543, 0.6693], ["Ga", 0.4548, 0.1018, 0.939], ["O", 0.3338, 0.5055, 0.9083], ["O", 0.501, 0.5078, 0.6251], ["O", 0.1451, 0.8115, 0.966], ["O", 0.3515, 0.1545, 0.6238], ["O", 0.2829, 0.3825, 0.7435], ["Nb", 0.0156, 0.6932, 0.9374], ["O", 0.6768, 0.3564, 0.9657], ["Nb", 0.2288, 0.6783, 0.7531], ["Nb", 0.8149, 0.3124, 0.9395], ["O", 0.9111, 0.3395, 0.9038], ["O", 0.0571, 0.5031, 0.7473], ["O", 0.4916, 0.9905, 0.6229], ["O", 0.8306, 0.1837, 0.9649], ["O", 0.7346, 0.9273, 0.726], ["Nb", 0.2613, 0.1183, 0.8847], ["O", 0.287, 0.342, 0.8031], ["O", 0.0998, 0.3047, 0.6259], ["O", 0.6949, 0.1896, 0.7811], ["O", 0.8386, 0.6627, 0.9656], ["O", 0.3345, 0.8409, 0.6655], ["Nb", 0.1055, 0.0715, 0.693], ["O", 0.4304, 0.2015, 0.8569], ["O", 0.6846, 0.4786, 0.876], ["O", 0.2594, 0.6562, 0.7908], ["O", 0.1842, 0.9856, 0.6686], ["Ga", 0.6634, 0.8213, 0.9262], ["Nb", 0.9027, 0.358, 0.7717], ["Nb", 0.3191, 0.6529, 0.9249], ["O", 0.4304, 0.3201, 0.9122], ["Ga", 0.7575, 0.9115, 0.6883], ["O", 0.8209, 0.9692, 0.9113], ["Nb", 0.4898, 0.1099, 0.7772], ["Ga", 0.9957, 0.84, 0.6463], ["O", 0.1449, 0.0043, 0.7935], ["Nb", 0.8317, 0.4972, 0.6496], ["Ga", 0.9795, 0.9912, 0.9281]]}, "definitions": "The barrier for holes is the channel's valence edge less the insulator's, and that for electrons is the insulator's conduction edge less the channel's. By our own rule, the glass's valence edge passes over one filled level for every 20 anions, which in oxides usually puts it 0.2 to 0.7 eV under the highest, and with nitrogen can put it further. Its conduction edge passes over up to as many empty levels that are spread over fewer than ten atoms.", "run_times": ["r²SCAN and HSE06 on the channel's crystal (8 atoms): 8 s on 16 vCPUs (Intel Xeon).", "melt, quench and vibrations of the glass with PET-MAD, 6 runs (105 atoms): 1,709 to 2,204 s each on 4 vCPUs (AMD EPYC, Intel Xeon).", "r²SCAN relaxation of the glass in the DFT code, 6 runs (105 atoms): 209 to 713 s each on 16 vCPUs (AMD EPYC).", "levels of the glass in the DFT code, once with HSE06 and twice with dielectric-dependent PBE0, 6 runs (105 atoms): 362 to 730 s each on 16 vCPUs (AMD EPYC, Intel Xeon).", "melt and quench of the insulator on the channel with PET-MAD, 10 runs (279 atoms): 1,047 to 1,952 s each on 16 vCPUs (AMD EPYC, Intel Xeon).", "r²SCAN relaxation of the stack in the DFT code, 10 runs (375 atoms): 314 to 676 s each on 16 vCPUs (AMD EPYC, Intel Xeon)."]}